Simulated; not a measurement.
{"step": "AlCl3* → AlCl2* + Cl*", "covered_by": "F*, 12 in the cell, or 11.9 a nm²", "face": "RhAl(110)", "about": "Part of a network of reactions for the thermal atomic layer deposition of RhAl on itself. The slab was cut from the crystal at rev-vdW-DF2's lattice (a = 2.990 Å), and is 6.4 Å thick, with its lowest 50% of atoms held and Al and Rh outermost. In rev-vdW-DF2 it had the lowest surface energy of 8 endings of 5 low-index faces that aren't polar, each in its smallest cell, at chemical potentials midway between those of the film's equilibria with its two neighbouring solids. In rev-vdW-DF2's tests of this slab with Cl, CO and an adatom, a finer k-mesh than the energies' moved an energy of adsorption by up to 0.04 eV (2.3%), a wider cell (where the site was the same) by 0.009 eV (0.5%), and more held layers by 0.06 eV (3.7%), where the percentages are of those energies' mean size.", "method": "Plane-wave PAW DFT in our DFT code. rev-vdW-DF2 made the structures and vibrations, from starts that learned potentials proposed, and r²SCAN+rVV10, optB88-vdW and RPBE are single points on those structures. optB88-vdW is close kin to rev-vdW-DF2, so their agreement shows little. RPBE has no dispersion, so it binds large fragments too weakly, to the slab and to each other. A star marks what is adsorbed. Energies are electronic, with no zero-point energy unless they say so. PET-MAD ran with D3 dispersion. The slab is Al32Rh32, with its lowest 32 atoms held, in a cell of 1.01 nm² by 25 Å, with a dipole correction. Its k-mesh is 2×2 shifted for structures and 3×3 for energies, which are extrapolated from a Gaussian smearing of 0.2 eV. Each energy had a search for lower electronic states. rev-vdW-DF2's also tested for a magnet, and the other methods have spin only where it found one. In a bond or a structure the slab's atoms are marked (s) and the layer's (l), and z is from the slab's highest atom under the layer alone. Atoms count as bonded within 1.22 times the sum of their covalent radii plus 0.1 Å, and hollows of different stacking aren't told apart. Wavenumbers are with the slab held still, so by the reduced mass the stretch of a bond to one of its atoms is too low, by up to about half where that atom is much the lighter. The layer is held still too, so the stretch of a heavy atom's bond to one of its light atoms can be several times too low. The layer's copies are spectators, and whatever the equation names is added to them. Every structure has that same count, which stay whole on the slab but are arranged anew, and its energy is taken against the layer alone, as its own search arranged it, which needn't be the lowest way. What is added can squeeze the spectators into the rest of a small cell, which can cost more than on a wide face at this coverage. Only a metal atom that is added, bare or in a complex, may bond to spectators, and not if one of its ligands is their like. Any other bond to one counts as another species, and so as another step. Whether such a layer would form, or last at a process's temperature, isn't tested here. Each reactant and product is at its lowest found, in a cell of its own with the whole layer. But AlCl3* was sought by landing the free molecule, so a lower form may lie behind a barrier. A path may pass through such a form, and the values still count from the given one.", "the_layer_alone_in_rev-vdW-DF2": {"copies_by_their_bonds": {"F to 2 Al": 6, "F to 1 Al and 1 Rh": 4, "F to 1 Al": 2}, "it_rebuilds_the_face": "It moves atoms of the slab by up to about 1.8 Å."}, "search": "The learned potential PET-MAD began 18 scans and 40 guesses with the bonds half made, tried tops in 80 further arrangements of the spectators, and refined the lowest. DFT tried 3 of its lowest paths, and a lower one may exist. Moves between sites, of the spectators too, are taken to be faster than the step.", "known_errors": ["Against 15 barriers of small molecules on Ru, Rh, Ir and NiAl, derived from measurements (three are those of functionals that match molecular beams, one of them RPBE), the mean absolute error was 0.41 eV (46% of the mean size) in rev-vdW-DF2, 0.50 (55%) in r²SCAN+rVV10, 0.35 (39%) in optB88-vdW and 0.16 (18%) in RPBE. On average rev-vdW-DF2 put the 7 from the gas 0.56 eV (77%) too low, the 5 splittings on the surface 0.29 eV (31%) too low and the 3 recombinations 0.28 eV (22%) too high. In rev-vdW-DF2, 29 differences between them of over 0.2 eV (0.87 on average) were 58% off, and 86% had the right sign. So rev-vdW-DF2 missed our pass mark (0.2 eV and 25%, with differences under 50% off and 85% right in sign). RPBE met it. Trends between faces are barely tested. No measured case had a halogen, a precursor or a large ligand, or was on Mo or a silicide.", "In all 26 whole reactions that were checked against tabulated enthalpies (of metal halides, carbonyls and RuO₄), all four methods put the way from the gaseous precursor to the film too far uphill, by a mean 1.6 to 1.9 eV a molecule (47% to 57% of the mean size). Their spread doesn't show this error, and how it's shared among the steps is unknown.", "That check is of clean faces. Among spectators only two values were checked, water's binding among O on Ru and CO's barrier to burning among O on Rh (with 0.44 of a layer, against the measured 0.5), and the mean absolute error was 0.18 eV (20% of the mean size) in rev-vdW-DF2, 0.33 (37%) in r²SCAN+rVV10, 0.18 (21%) in optB88-vdW and 0.27 (30%) in RPBE. These are too few for a pass.", "A lower arrangement may exist. A fragment that is no step's reactant has seldom had such a start.", "Of 161 random states and tops on covered faces, a search twice as long from another seed found one lower by over 0.1 eV for 29 (18%), by 1.12 eV at most, and only a higher one for 25. It found one for 1 of the 2 that had none.", "In 14 random cases with no spin in the narrower cells, VASP's r²SCAN+rVV10 gave the saddles' heights over their two ends within 0.008 eV of this program's on average (1.0% of their mean size), and 0.04 eV at worst."], "outcome": "The top is a saddle that was converged on DFT's forces, with a negative curvature along its mode. DFT relaxations from its two sides gave the structures before and after it. Those could stop at 0.05 eV/Å, so either may be a shelf and no true minimum.", "top_above_the_reactants_eV": {"covered": {"rev-vdW-DF2": 0.04, "r²SCAN+rVV10": 0.05, "optB88-vdW": 0.05, "RPBE": 0.07, "range": "0.03 eV, of values near zero (0.01 eV without RPBE)"}, "clean": {"rev-vdW-DF2": -0.01, "r²SCAN+rVV10": -0.07, "optB88-vdW": 0.02, "RPBE": 0.06}}, "top_above_the_free_molecule_eV": {"covered": {"r²SCAN+rVV10": -1.96, "optB88-vdW": -1.71, "RPBE": 0.21, "signs": "differ, but only by RPBE's"}, "clean": {"rev-vdW-DF2": -1.95, "r²SCAN+rVV10": -2.21, "optB88-vdW": -1.92, "RPBE": -0.89}}, "rise_of_the_top_from_the_clean_face_eV": {"r²SCAN+rVV10": 0.25, "optB88-vdW": 0.21, "RPBE": 1.1, "signs": "agree"}, "rates": {"about": "By transition-state theory, at kT/h over the highest in free energy of the top and the two sides, with no tunnelling, diffusion or count of equivalent paths. Where two fragments meet, a constant is per site, and is to be multiplied by both coverages. The adsorbate's atoms vibrate harmonically on a rigid slab, with imaginary modes and those under 50 cm⁻¹ raised to that, which understates the entropy of what is loosely bound. They leave out the layer's own vibrations and the entropy of its arrangements. The products apart have no energy here, so no rise to them is counted.", "°C": [200, 300, 400], "forward": {"rev-vdW-DF2_zero_point_change_to_the_top_eV": -0.01, "rev-vdW-DF2_prefactor_over_the_top_at_300_°C_per_s": "3.9e+12", "log10_rate_constant_per_s": {"rev-vdW-DF2": [12.2, 12.3, 12.3], "r²SCAN+rVV10": [12.1, 12.2, 12.3], "optB88-vdW": [12.1, 12.2, 12.3], "RPBE": [12.0, 12.1, 12.2], "range": [0.2, 0.2, 0.1], "range_without_RPBE": [0.1, 0.1, 0.0]}}, "from_the_gas": {"about": "Of an ideal gas that is trapped at every collision, and then either leaves or takes this step, on 15 sites a nm². It assumes a free way to where the path begins, which may be a ready hole in the layer, so the real chance may be orders of magnitude lower.", "collisions_per_site_and_s_at_10_Pa": [7000.0, 6400.0, 5900.0], "log10_chance_per_collision_if_the_way_in_is_free": {"rev-vdW-DF2": [0.0, 0.0, 0.0], "r²SCAN+rVV10": [0.0, 0.0, 0.0], "optB88-vdW": [0.0, 0.0, 0.0], "RPBE": [-8.4, -7.8, -7.3], "range": [8.4, 7.8, 7.3], "range_without_RPBE": [0.0, 0.0, 0.0]}}}, "in_rev-vdW-DF2": {"apart": {"AlCl3*": "Cl to 1 Rh; Cl to 1 Al; Al to a spectator's F (×2)"}, "along_the_path": {"before": {"eV_against_the_top_on_the_structures_mesh": -0.05, "parting_Al1–Cl4_Å": 2.38, "bonded": "Cl to 1 Rh; Cl to 1 Al; Al to a spectator's F (×2)"}, "top": {"eV_against_the_top_on_the_structures_mesh": 0.0, "parting_Al1–Cl4_Å": 2.78, "bonded": "Cl to 1 Rh; Cl to 1 Al; Al to a spectator's F (×2)"}, "after": {"eV_against_the_top_on_the_structures_mesh": -0.36, "parting_Al1–Cl4_Å": 4.01, "bonded": "Cl to 1 Rh; Cl to 1 Al and 1 Rh; Al to a spectator's F (×2)"}}, "at_the_top": {"bonds_to_the_slab_Å": {"Cl2–Rh(s)": [2.49], "Cl4–Al(s)": [2.33]}, "own_bonds_Å": {"Al1–Cl2": 2.23, "Al1–Cl3": 2.08, "Al1–Cl4": 2.78}, "bader_charge_e": 0.32, "bader_charges_e": {"Al1": 2.47, "Cl2": -0.65, "Cl3": -0.77, "Cl4": -0.73}, "work_function_eV": {"the_layer_alone": 6.67, "with_it": 6.41}, "wavenumbers_cm-1": "42i 63 89 118 146 179 201 213 258 320 451 561", "to_the_nearest_spectators_Å": ["Al1–F(l) 1.79", "Al1–F(l) 1.80", "Cl2–F(l) 3.01"]}}, "notes": ["AlCl3* is bound differently on the clean face (Al to 1 Al and 1 Rh; Cl to 1 Rh; Cl to 1 Al), so the two faces' values are of unlike states.", "The two faces' tops are bound in unlike ways, so their difference includes a change of path.", "Where a top lies below the reactants or the products, the barrier is only the rise to the higher of those.", "In RPBE the reactant lies above the free molecule at this structure, so barriers and rates from that state mean little there."], "doubts": ["The barrier to getting through the layer from the gas has no estimate here, and may be what limits this step.", "Some of these results are doubtful; see the notes after them."], "notes_on_the_results": {"doubts": ["AlCl3*, with the layer, moves an atom of the slab by about 2.34 Å, so it doesn't simply lie on the face as that was cut.", "In rev-vdW-DF2 3 of 6 starts of AlCl3* didn't stay as they were. The lowest of those moved an atom of the surface by 2.5 Å, 0.15 eV below the given state, which may be short-lived.", "On PET-MAD 18 of 112 starts of AlCl3* broke up, so it may split where it reaches the slab, as most of those starts put it in a ready hole in the layer. Its state is only the lowest that stayed whole.", "On PET-MAD 68 of 112 starts of AlCl3* on the clean face broke up, so it may split as it lands. Its state is only the lowest that stayed whole.", "The top, with the layer, moves an atom of the slab by about 2.34 Å, so it doesn't simply lie on the face as that was cut.", "The top is taken against the reactant's rearranged layer too."]}, "run_times": ["a search for a fragment's layers with the learned potential PET-MAD (84 atoms): 1,673 s on 16 vCPUs (AMD EPYC).", "anneals by molecular dynamics, and relaxations with a learned potential, and not DFT (76 atoms): 103 s on one shared H100.", "relaxations with a learned potential, and not DFT (76 atoms): 1 s on one shared H100.", "rev-vdW-DF2 relaxation of a slab in our DFT code, 5 runs (76 atoms): 71 to 106 s each on 16 vCPUs (AMD EPYC).", "rev-vdW-DF2 single point on a slab in our DFT code, with a search for lower electronic states, 6 runs (76 to 80 atoms): 27 to 624 s each on 16 vCPUs (AMD EPYC, Intel Xeon).", "a search for a fragment's poses with the learned potential PET-MAD (68 atoms): 468 s on 16 vCPUs (AMD EPYC).", "a search for a step's saddles with the learned potential PET-MAD, 2 runs (68 to 80 atoms): 668 to 2,191 s each on 16 vCPUs (Intel Xeon).", "a search for a fragment's poses among spectators with the learned potential PET-MAD (80 atoms): 765 s on 16 vCPUs (AMD EPYC).", "rev-vdW-DF2 search for a saddle and its ends in our DFT code, with the learned potential PET-MAD choosing the steps (80 atoms): 801 s on 16 vCPUs (Intel Xeon).", "r²SCAN+rVV10 single point on a slab in our DFT code, with a search for lower electronic states, 3 runs (76 to 80 atoms): 99 to 265 s each on 16 vCPUs (AMD EPYC, Intel Xeon).", "optB88-vdW single point on a slab in our DFT code, with a search for lower electronic states, 3 runs (76 to 80 atoms): 37 to 154 s each on 16 vCPUs (AMD EPYC, Intel Xeon).", "RPBE single point on a slab in our DFT code, with a search for lower electronic states, 3 runs (76 to 80 atoms): 22 to 49 s each on 16 vCPUs (AMD EPYC, Intel Xeon).", "rev-vdW-DF2 force constants of an adsorbate by finite differences in our DFT code (80 atoms): 434 s on 16 vCPUs (Intel Xeon)."]}